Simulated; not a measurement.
{"formula": "YIr4Zn8", "space_group": "I4/mmm", "property": "optical response and colour of a metal", "method": {"name": "r²SCAN", "program": "dft", "known_error": "In our tests on 21 metals, its reflectance near 633 nm missed the measured one by 4 percentage points in the median, but by 19 to 28 in copper, TiN and AuAl₂, and in an earlier test by 38 in VN."}, "notes": ["The spectrum is that of independent particles, without local fields or spin–orbit coupling. The free electrons' damping isn't calculated, but taken as 0.1 eV. The transitions between bands are smeared by 0.1 eV, and their lifetimes, which would smooth peaks and dips, are left out.", "A reflectance is a flat surface's at normal incidence, and the colour is that of its mirror reflection in daylight. They and ε are means over polarisations. The film is free-standing and has that mean ε, and the sunlight is AM1.5G. The sphere is far smaller than the wavelength, and a value for a range is a mean over photon energy. The dip is the lowest clear local minimum from 390 to 750 nm, and its place is only rough.", "The lowest plasmon is taken as the first energy at which ε₁ rises through zero with an ε₂ under 2, or under 5 if that zero is sharp. The strongest peak of energy loss can lie far higher. Over 8 eV ε₁ often grazes zero, so the plasmon can be many eV wide, and another zero could have counted. Its energy hasn't been tested against measurement."], "values": {"unscreened_plasma_energy_of_free_electrons_eV": 4.98, "least_unscreened_plasma_energy_over_polarisations_eV": 4.21, "polarisation_of_plasmon_and_onset": "across c", "lowest_plasmon_eV": 14.92, "interband_onset_eV": null, "reflectance_percent": {"450 nm": 40, "550 nm": 39, "633 nm": 54, "650 nm": 56}, "permittivity_at_633_nm": {"ε1": -4.5, "ε2": 7.8}, "dip_in_reflectance": {"wavelength_nm": 520, "reflectance_percent": 37}, "interband_ε2": {"0.5 eV": 113, "0.75 eV": 39, "1 eV": 22, "1.25 eV": 16, "1.5 eV": 12, "2 eV": 7.4, "3 eV": 12, "5 eV": 7.5}, "plasmonic_quality_−ε1/ε2_at_633_nm": 0.57, "colour_CIELAB": {"L*": 71, "a*": 10, "b*": 2, "C*": 10}, "sunlight_absorbed_by_an_opaque_piece_percent": 37, "daylight_through_a_10_nm_film_percent": 46, "width_of_hyperbolic_range_eV": 0.0, "absorption_of_a_small_sphere_in_water_um2_per_um3": {"400 to 700 nm": 22, "700 to 1350 nm": 6.2}, "mean_interband_ε2_from_800_to_2500_nm": 32}, "structure": {"cell": {"a": 8.498, "c": 5.578}, "sites": [["Y", "2a", 0, 0, 0], ["Ir", "8f", 0.25, 0.25, 0.25], ["Zn", "8i", 0.336, 0, 0], ["Zn", "8j", 0.2736, 0.5, 0]], "relaxed_in": "r²SCAN", "starting_structure": "a calculated one from the Alexandria database"}, "ground_state": {"method": "r²SCAN", "program": "dft", "energy_above_hull_meV_per_atom": 33, "magnetic_order": "none"}, "notes_on_the_results": {"notes": ["The free electrons' plasma energy is 4.98 eV (5.3 across c and 4.2 along c). The plasmon is given for light polarised across c, where the crystal conducts best. That polarisation's ε₁ first rises through zero at 2.36 eV, but with an ε₂ of 8.8 that is too damped to count as a plasmon. The lowest zero that is sharp, or has little loss, is the plasmon at 14.92 eV.", "Up to 8 eV, the mean ε₂ of the transitions between bands has a local peak of 12 at 3.0 eV. For light polarised across c, the ε₂ of the transitions between bands is already over 1 at 0.3 eV, the lowest energy that is looked at, so no onset is given. A clear window, in which it stays under 1 just above the plasmon, is looked for only where the plasmon lies under 5 eV.", "At 633 nm, by axis, ε is −6.5 + 7.9i across c and −0.26 + 7.7i along c. Depending on the polarisation, it reflects 61% across c and 39% along c, a contrast of 23 points by the unrounded values.", "Between 0.5 and 5 eV, a small sphere of it in water absorbs with its most prominent peak at 2.08 eV, where its cross-section for each volume is 26 μm² per μm³ and ε is −4.1 + 7.7i for the polarisation that absorbs most. By 5 eV that cross-section has risen further, to 54. The sphere's plasmon needs ε₁ near −3.5 and a small ε₂.", "From 5.03 eV to 6.51 eV, ε₁ is negative for one polarisation and positive for another, and that is the widest of several such stretches. But to count as hyperbolic it has to be larger in size than ε₂ in both, and no such range is 0.05 eV wide. Within that stretch it comes nearest at 5.92 eV, where ε is −1.0 + 6.2i across c and 4.7 + 8.7i along c."]}, "run_times": {"this_property": ["r²SCAN single point with independent-particle optics (13 atoms, 320 k-points, 80-point k-mesh for the optics, 176 bands, k·p interpolation between the k-points): 1.8 min on 4 vCPUs (AMD EPYC)."]}}